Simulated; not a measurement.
{"step": "WBr5* → WBr4* + Br*", "covered_by": "I*, 7 in the cell, or 5.6 a nm²", "face": "tetragonal WSi₂(112)", "about": "Part of a network of reactions for the thermal atomic layer deposition of WSi2 on itself. The slab was cut from the crystal at rev-vdW-DF2's lattice (a = 3.226, c = 7.858 Å), and is 8.4 Å thick, with its lowest 57% of atoms held and Si outermost. In rev-vdW-DF2 it had the lowest surface energy of 19 endings of 9 low-index faces that aren't polar, each in its smallest cell, at chemical potentials midway between those of the film's equilibria with its two neighbouring solids. In rev-vdW-DF2's tests of this slab with Cl, CO and an adatom, a finer k-mesh than the energies' moved an energy of adsorption by up to 0.005 eV (0.3%), a wider cell (where the site was the same) by 0.04 eV (2.4%), and more held layers by 0.09 eV (5.5%), where the percentages are of those energies' mean size. Its outer atoms shift off their symmetric places, in patterns that lie within 0.02 eV a cell of one another. The film is taken to be this form of the crystal, though it may grow in another, or be amorphous.", "method": "Plane-wave PAW DFT in our DFT code. rev-vdW-DF2 made the structures and vibrations, from starts that learned potentials proposed, and r²SCAN+rVV10, optB88-vdW and RPBE are single points on those structures. optB88-vdW is close kin to rev-vdW-DF2, so their agreement shows little. RPBE has no dispersion, so it binds large fragments too weakly, to the slab and to each other. A star marks what is adsorbed. Energies are electronic, with no zero-point energy unless they say so. PET-MAD ran with D3 dispersion. The slab is W24Si60, with its lowest 48 atoms held, in a cell of 1.24 nm² by 30 Å, with a dipole correction. Its k-mesh is 2×2 shifted for structures and 3×3 for energies, which are extrapolated from a Gaussian smearing of 0.2 eV. Each energy had a search for lower electronic states. rev-vdW-DF2's also tested for a magnet, and the other methods have spin only where it found one. In a bond or a structure the slab's atoms are marked (s) and the layer's (l), and z is from the slab's highest atom under the layer alone. Atoms count as bonded within 1.22 times the sum of their covalent radii plus 0.1 Å, and hollows of different stacking aren't told apart. Wavenumbers are with the slab held still, so by the reduced mass the stretch of a bond to one of its atoms is too low, by up to about half where that atom is much the lighter. The layer is held still too, so the stretch of a heavy atom's bond to one of its light atoms can be several times too low. The layer's copies are spectators, and whatever the equation names is added to them. Every structure has that same count, which stay whole on the slab but are arranged anew, and its energy is taken against the layer alone, as its own search arranged it, which needn't be the lowest way. What is added can squeeze the spectators into the rest of a small cell, which can cost more than on a wide face at this coverage. Only a metal atom that is added, bare or in a complex, may bond to spectators, and not if one of its ligands is their like. Any other bond to one counts as another species, and so as another step. Whether such a layer would form, or last at a process's temperature, isn't tested here. Each reactant and product is at its lowest found, in a cell of its own with the whole layer. But WBr5* was sought by landing the free molecule, so a lower form may lie behind a barrier. A path may pass through such a form, and the values still count from the given one.", "the_layer_alone_in_rev-vdW-DF2": {"copies_by_their_bonds": {"I to 1 Si": 6, "I to 2 Si and 1 W": 1}, "it_rebuilds_the_face": "It moves atoms of the slab by up to about 1.4 Å."}, "search": "The learned potential PET-MAD began 18 scans and 40 guesses with the bonds half made, tried tops in 80 further arrangements of the spectators, and refined the lowest. DFT tried 3 of its lowest paths, and a lower one may exist. Moves between sites, of the spectators too, are taken to be faster than the step.", "known_errors": ["Against 15 barriers of small molecules on Ru, Rh, Ir and NiAl, derived from measurements (three are those of functionals that match molecular beams, one of them RPBE), the mean absolute error was 0.41 eV (46% of the mean size) in rev-vdW-DF2, 0.50 (55%) in r²SCAN+rVV10, 0.35 (39%) in optB88-vdW and 0.16 (18%) in RPBE. On average rev-vdW-DF2 put the 7 from the gas 0.56 eV (77%) too low, the 5 splittings on the surface 0.29 eV (31%) too low and the 3 recombinations 0.28 eV (22%) too high. In rev-vdW-DF2, 29 differences between them of over 0.2 eV (0.87 on average) were 58% off, and 86% had the right sign. So rev-vdW-DF2 missed our pass mark (0.2 eV and 25%, with differences under 50% off and 85% right in sign). RPBE met it. Trends between faces are barely tested. No measured case had a halogen, a precursor or a large ligand, or was on Mo or a silicide.", "In all 26 whole reactions that were checked against tabulated enthalpies (of metal halides, carbonyls and RuO₄), all four methods put the way from the gaseous precursor to the film too far uphill, by a mean 1.6 to 1.9 eV a molecule (47% to 57% of the mean size). Their spread doesn't show this error, and how it's shared among the steps is unknown.", "That check is of clean faces. Among spectators only two values were checked, water's binding among O on Ru and CO's barrier to burning among O on Rh (with 0.44 of a layer, against the measured 0.5), and the mean absolute error was 0.18 eV (20% of the mean size) in rev-vdW-DF2, 0.33 (37%) in r²SCAN+rVV10, 0.18 (21%) in optB88-vdW and 0.27 (30%) in RPBE. These are too few for a pass.", "A lower arrangement may exist. A fragment that is no step's reactant has seldom had such a start.", "Of 161 random states and tops on covered faces, a search twice as long from another seed found one lower by over 0.1 eV for 29 (18%), by 1.12 eV at most, and only a higher one for 25. It found one for 1 of the 2 that had none.", "In 14 random cases with no spin in the narrower cells, VASP's r²SCAN+rVV10 gave the saddles' heights over their two ends within 0.008 eV of this program's on average (1.0% of their mean size), and 0.04 eV at worst."], "outcome": "The top is a saddle that was converged on DFT's forces, with a negative curvature along its mode. DFT relaxations from its two sides gave the structures before and after it. Those could stop at 0.05 eV/Å, so either may be a shelf and no true minimum.", "top_above_the_reactants_eV": {"covered": {"rev-vdW-DF2": 0.45, "r²SCAN+rVV10": 0.23, "optB88-vdW": 0.46, "RPBE": 1.49, "range": "1.26 eV, 192% of their mean size (0.23 eV without RPBE)"}, "clean": {"rev-vdW-DF2": 0.11, "r²SCAN+rVV10": 0.09, "optB88-vdW": 0.09, "RPBE": -0.02}}, "top_above_the_free_molecule_eV": {"covered": {"rev-vdW-DF2": -0.15, "r²SCAN+rVV10": -0.41, "optB88-vdW": -0.33, "RPBE": 1.81, "range": "2.22 eV, 329% of their mean size (0.26 eV without RPBE)", "signs": "differ, but only by RPBE's"}, "clean": {"rev-vdW-DF2": -3.3, "r²SCAN+rVV10": -3.66, "optB88-vdW": -3.29, "RPBE": -1.77}}, "rise_of_the_top_from_the_clean_face_eV": {"rev-vdW-DF2": 3.16, "r²SCAN+rVV10": 3.26, "optB88-vdW": 2.97, "RPBE": 3.58, "range": "0.61 eV, 19% of their mean size (0.29 eV without RPBE)", "signs": "agree"}, "rates": {"about": "By transition-state theory, at kT/h over the highest in free energy of the top and the two sides, with no tunnelling, diffusion or count of equivalent paths. Where two fragments meet, a constant is per site, and is to be multiplied by both coverages. The adsorbate's atoms vibrate harmonically on a rigid slab, with imaginary modes and those under 50 cm⁻¹ raised to that, which understates the entropy of what is loosely bound. They leave out the layer's own vibrations and the entropy of its arrangements. The products apart have no energy here, so no rise to them is counted.", "°C": [200, 300, 400], "forward": {"rev-vdW-DF2_zero_point_change_to_the_top_eV": -0.01, "rev-vdW-DF2_prefactor_over_the_top_at_300_°C_per_s": "1.7e+12", "log10_rate_constant_per_s": {"rev-vdW-DF2": [7.4, 8.3, 8.9], "r²SCAN+rVV10": [9.8, 10.2, 10.5], "optB88-vdW": [7.4, 8.2, 8.8], "RPBE": [-3.6, -0.9, 1.1], "range": [13.4, 11.1, 9.4], "range_without_RPBE": [2.4, 2.0, 1.7]}}, "from_the_gas": {"about": "Of an ideal gas that is trapped at every collision, and then either leaves or takes this step, on 15 sites a nm². It assumes a free way to where the path begins, which may be a ready hole in the layer, so the real chance may be orders of magnitude lower.", "collisions_per_site_and_s_at_10_Pa": [3300.0, 3000.0, 2800.0], "log10_chance_per_collision_if_the_way_in_is_free": {"rev-vdW-DF2": [-4.6, -4.7, -4.7], "r²SCAN+rVV10": [-1.9, -2.4, -2.8], "optB88-vdW": [-2.7, -3.1, -3.4], "RPBE": [-25.5, -21.9, -19.4], "range": [23.6, 19.5, 16.6], "range_without_RPBE": [2.7, 2.3, 1.9]}}}, "in_rev-vdW-DF2": {"apart": {"WBr5*": "it lies clear of the slab"}, "along_the_path": {"before": {"eV_against_the_top_on_the_structures_mesh": -0.18, "parting_W1–Br6_Å": 2.76, "bonded": "Br to 1 Si; W to a spectator's I"}, "top": {"eV_against_the_top_on_the_structures_mesh": 0.0, "parting_W1–Br6_Å": 3.71, "bonded": "Br to 1 Si; W to a spectator's I"}, "after": {"eV_against_the_top_on_the_structures_mesh": -0.03, "parting_W1–Br6_Å": 4.37, "bonded": "Br to 1 Si; W to a spectator's I"}}, "at_the_top": {"bonds_to_the_slab_Å": {"Br6–Si(s)": [2.3]}, "own_bonds_Å": {"W1–Br2": 2.41, "W1–Br3": 2.4, "W1–Br4": 2.44, "W1–Br5": 2.42}, "bader_charge_e": -0.6, "bader_charges_e": {"W1": 1.56, "Br2": -0.4, "Br3": -0.35, "Br4": -0.39, "Br5": -0.39, "Br6": -0.61}, "work_function_eV": {"the_layer_alone": 5.13, "with_it": 5.24}, "moment_of_the_cell_μB": 1.64, "wavenumbers_cm-1": "14i 16 31 43 47 51 59 74 75 80 93 99 110 175 217 234 262 264", "to_the_nearest_spectators_Å": ["W1–I(l) 2.88", "Br2–I(l) 3.59", "Br6–I(l) 3.71"], "structure_Å": "W1 0.00 0.00 4.06; Br2 1.48 0.41 2.20; Br3 -0.54 2.10 5.08; Br4 1.88 -0.51 5.54; Br5 -1.30 -1.87 4.87; Br6 0.79 -2.98 1.99; Si(s) 1.15 -2.50 -0.23; I(l) -2.23 0.42 2.29; I(l) 3.16 3.58 2.42; I(l) 4.46 -2.57 2.23"}}, "notes": ["WBr5* is bound differently on the clean face (W to 2 Si and 1 W; Br to 1 Si (×4)), so the two faces' values are of unlike states.", "The two faces' tops are bound in unlike ways, so their difference includes a change of path.", "In RPBE the reactant lies above the free molecule at this structure, so barriers and rates from that state mean little there."], "doubts": ["The barrier to getting through the layer from the gas has no estimate here, and may be what limits this step.", "Some of these results are doubtful; see the notes after them."], "notes_on_the_results": {"doubts": ["WBr5*, with the layer, moves an atom of the slab by about 1.43 Å, so it doesn't simply lie on the face as that was cut.", "The top, with the layer, moves an atom of the slab by about 1.14 Å, so it doesn't simply lie on the face as that was cut."]}, "run_times": ["a search for a fragment's layers with the learned potential PET-MAD (102 atoms): 2,948 s on 16 vCPUs (AMD EPYC).", "anneals by molecular dynamics, and relaxations with a learned potential, and not DFT (91 atoms): 115 s on one shared H100.", "relaxations with a learned potential, and not DFT (91 atoms): 1 s on one shared H100.", "rev-vdW-DF2 relaxation of a slab in our DFT code, 5 runs (91 atoms): 81 to 227 s each on 16 vCPUs (AMD EPYC, Intel Xeon).", "rev-vdW-DF2 single point on a slab in our DFT code, with a search for lower electronic states, 4 runs (91 to 97 atoms): 56 to 511 s each on 16 vCPUs (AMD EPYC, Intel Xeon).", "a search for a fragment's poses with the learned potential PET-MAD (90 atoms): 1,563 s on 16 vCPUs (Intel Xeon).", "a search for a step's saddles with the learned potential PET-MAD, 2 runs (90 to 97 atoms): 1,406 to 2,066 s each on 16 vCPUs (Intel Xeon).", "a search for a fragment's poses among spectators with the learned potential PET-MAD (97 atoms): 1,045 s on 16 vCPUs (Intel Xeon).", "rev-vdW-DF2 search for a saddle and its ends in our DFT code, with the learned potential PET-MAD choosing the steps (97 atoms): 2,837 s on 16 vCPUs (Intel Xeon).", "r²SCAN+rVV10 single point on a slab in our DFT code, with a search for lower electronic states, 2 runs (91 to 97 atoms): 198 to 2,120 s each on 16 vCPUs (AMD EPYC, Intel Xeon).", "optB88-vdW single point on a slab in our DFT code, with a search for lower electronic states, 2 runs (91 to 97 atoms): 144 to 351 s each on 16 vCPUs (Intel Xeon).", "RPBE single point on a slab in our DFT code, with a search for lower electronic states, 2 runs (91 to 97 atoms): 88 to 433 s each on 16 vCPUs (Intel Xeon).", "rev-vdW-DF2 force constants of an adsorbate by finite differences in our DFT code (97 atoms): 1,236 s on 16 vCPUs (Intel Xeon)."]}